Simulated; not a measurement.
{"formula": "Ca2AlTaO6", "space_group": "P2_1/c", "property": "Raman spectrum", "method": {"name": "harmonic modes at Γ, from force constants, Born charges and Raman tensors by perturbation theory in r²SCAN, with Placzek's formula for a powder's areas at 532 nm and 300 K, off resonance", "program": "The DFT code, with our own scripts for the modes, their symmetries and their areas", "known_error": "In our tests on 40 insulators, half of 110 measured Raman lines were met within 1.4%, and nine in ten within 7%; the line of largest area was the one that is measured strongest in 8 of 10 crystals (whose spectra we took from memory), and no efficiency was set against a measured one."}, "notes": ["Strongest means of largest area. Widths aren't calculated, and a narrow line may stand taller.", "Only a few kinds of bond are examined in naming a mode's motion, so it may also stretch others.", "The values leave out spin–orbit coupling.", "The remaining notes are on the crystal's structure and ground state.", "In a wide-gap oxide of Ti, V, Nb, Ta, Mo or W, the gap in r²SCAN is typically 0 to 15% below the measured edge of absorption, by our tests."], "values": {"lines_allowed_by_symmetry": 24, "strongest_line_cm-1": 851, "strongest_line_percent_of_area": 37, "strongest_line_efficiency_1e-9_per_cm_per_sr": 120, "total_efficiency_1e-9_per_cm_per_sr": 340, "lines": [{"frequency_cm-1": 146, "symmetry": "Ag", "area_percent_of_strongest": "<1", "kinetic_energy_and_motion": "O 75%, Ca 25%"}, {"frequency_cm-1": 162, "symmetry": "Ag", "area_percent_of_strongest": 3, "kinetic_energy_and_motion": "Ca 80%, O 20%"}, {"frequency_cm-1": 174, "symmetry": "Bg", "area_percent_of_strongest": 4, "kinetic_energy_and_motion": "O 97%"}, {"frequency_cm-1": 185, "symmetry": "Bg", "area_percent_of_strongest": 7, "kinetic_energy_and_motion": "Ca 52%, O 48%"}, {"frequency_cm-1": 187, "symmetry": "Bg", "area_percent_of_strongest": "<1", "kinetic_energy_and_motion": "O 53%, Ca 47%"}, {"frequency_cm-1": 207, "symmetry": "Ag", "area_percent_of_strongest": 11, "kinetic_energy_and_motion": "Ca 95%"}, {"frequency_cm-1": 222, "symmetry": "Bg", "area_percent_of_strongest": 10, "kinetic_energy_and_motion": "Ca 96%"}, {"frequency_cm-1": 250, "symmetry": "Ag", "area_percent_of_strongest": 12, "kinetic_energy_and_motion": "Ca 83%, O 17%"}, {"frequency_cm-1": 256, "symmetry": "Bg", "area_percent_of_strongest": "<1", "kinetic_energy_and_motion": "Ca 85%, O 15%"}, {"frequency_cm-1": 284, "symmetry": "Ag", "area_percent_of_strongest": "<1", "kinetic_energy_and_motion": "O 89%"}, {"frequency_cm-1": 349, "symmetry": "Ag", "area_percent_of_strongest": 4, "kinetic_energy_and_motion": "O 99%"}, {"frequency_cm-1": 357, "symmetry": "Ag", "area_percent_of_strongest": 3, "kinetic_energy_and_motion": "O 96%"}, {"frequency_cm-1": 369, "symmetry": "Bg", "area_percent_of_strongest": "<1", "kinetic_energy_and_motion": "O 90%"}, {"frequency_cm-1": 385, "symmetry": "Bg", "area_percent_of_strongest": 3, "kinetic_energy_and_motion": "O 96%"}, {"frequency_cm-1": 475, "symmetry": "Bg", "area_percent_of_strongest": 26, "kinetic_energy_and_motion": "O 99%"}, {"frequency_cm-1": 481, "symmetry": "Ag", "area_percent_of_strongest": 29, "kinetic_energy_and_motion": "O 100%"}, {"frequency_cm-1": 488, "symmetry": "Ag", "area_percent_of_strongest": 35, "kinetic_energy_and_motion": "O 100%"}, {"frequency_cm-1": 511, "symmetry": "Bg", "area_percent_of_strongest": 3, "kinetic_energy_and_motion": "O 100%"}, {"frequency_cm-1": 587, "symmetry": "Bg", "area_percent_of_strongest": 8, "kinetic_energy_and_motion": "O 100%; stretches Ta–O and Al–O"}, {"frequency_cm-1": 591, "symmetry": "Ag", "area_percent_of_strongest": 9, "kinetic_energy_and_motion": "O 100%; stretches Ta–O and Al–O"}, {"frequency_cm-1": 595, "symmetry": "Ag", "area_percent_of_strongest": 1, "kinetic_energy_and_motion": "O 100%; stretches Ta–O and Al–O"}, {"frequency_cm-1": 780, "symmetry": "Bg", "area_percent_of_strongest": "<1", "kinetic_energy_and_motion": "O 98%; stretches Ta–O and Al–O"}, {"frequency_cm-1": 819, "symmetry": "Bg", "area_percent_of_strongest": "<1", "kinetic_energy_and_motion": "O 100%; stretches Ta–O and Al–O"}, {"frequency_cm-1": 851, "symmetry": "Ag", "area_percent_of_strongest": 100, "kinetic_energy_and_motion": "O 100%; stretches Ta–O and Al–O"}], "optical_modes_by_where_symmetry_allows_them": {"Raman": "12Ag + 12Bg", "infrared": "17Au + 16Bu"}, "mean_electronic_permittivity": 4.0}, "structure": {"cell": {"a": 5.361, "b": 5.423, "c": 9.299, "beta": 125.07}, "sites": [["Ca", "4e", 0.2415, 0.0359, 0.749], ["Al", "2a", 0, 0, 0], ["Ta", "2d", 0.5, 0, 0.5], ["O", "4e", 0.1705, 0.2173, 0.4627], ["O", "4e", 0.2449, 0.709, 0.4621], ["O", "4e", 0.3172, 0.0163, 0.2452]], "relaxed_in": "r²SCAN", "starting_structure": "a calculated one from the Open Quantum Materials Database"}, "ground_state": {"method": "r²SCAN", "program": "dft", "energy_above_hull_meV_per_atom": 0, "magnetic_order": "none"}, "notes_on_the_results": {"notes": ["In the vibration at 851 cm⁻¹, with the largest move of an atom taken as 0.1 Å, the first-order changes of length include +0.09 to +0.10 Å for Al–O (1.91 to 1.92 Å long), −0.10 Å for Ta–O (1.98 Å long) and −0.01 to +0.02 Å for Ca–O (2.35 to 2.68 Å long, and changing most at 2.38).", "For the three strongest lines, the sites with at least 15% of the kinetic energy are: O3 (35%), O1 (33%) and O2 (33%) in the Ag line at 851 cm⁻¹; O3 (52%), O1 (26%) and O2 (22%) in the Ag line at 488 cm⁻¹; O2 (51%) and O1 (47%) in the Ag line at 481 cm⁻¹. An element's sites are numbered in the structure's order.", "A separate calculation of its harmonic spectrum, by frozen waves, found no imaginary mode at its own wavevectors."]}, "run_times": {"this_property": ["r²SCAN DFPT Γ-point phonons, permittivity and Born charges with their ground state (20 atoms, 36 k-points, further k-points of its own for the field's response): 32 s on 16 vCPUs (AMD EPYC).", "r²SCAN DFPT Raman tensors and χ⁽²⁾ with their ground state (20 atoms, 18 k-points, 75-point k-mesh for the density and further k-points of its own for the field's response): 66 s on 16 vCPUs (AMD EPYC).", "Together these used 26 vCPU-minutes."]}}